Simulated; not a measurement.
{"formula": "PbS", "space_group": "Fm-3m", "property": "refractive index and optical absorption", "method": {"name": "r²SCAN with spin–orbit coupling, by independent particles, with the shift that would give HSE06's gap without the coupling, and without excitons, local fields or phonons", "program": "dft"}, "notes": ["Optical spectrum by independent particles, in the DFT code with r²SCAN and spin–orbit coupling, on the structure that r²SCAN+rVV10 relaxed, without excitons, local fields or phonons. Each transition is smeared by 0.1 eV, which limits how well an onset is placed.", "The remaining notes are on the crystal's structure and ground state.", "The ground state's two gaps alone don't show whether spin–orbit coupling has inverted the bands.", "Without spin–orbit coupling, the gap in r²SCAN+rVV10 of a compound of Pb, Bi or Po can be far wider than the real one, as it is in PbTe and Bi₂Te₃.", "With spin–orbit coupling a gap in r²SCAN+rVV10 is usually too narrow, unless the bands are inverted, so it needn't be nearer the real one than the gap without."], "caution": "Some of these results are doubtful; see the notes after them.", "values": {"refractive_index_at_589_nm": null, "onset_of_direct_absorption_at_1_per_μm_eV": null}, "structure": {"cell": {"a": 5.941}, "sites": [["Pb", "4a", 0, 0, 0], ["S", "4b", 0.5, 0.5, 0.5]], "relaxed_in": "r²SCAN+rVV10", "starting_structure": "a measured one from the Crystallography Open Database"}, "measured": ["The measured band gap is 0.289 eV, at 4.2 K, by infrared absorption spectroscopy, on a natural sample, taken here to be of the form with space group Fm-3m (Lian, thesis, 2005).", "The measured electronic permittivity is 17.2 (quoted by Zhang et al., Physical Review B, 2009).", "A measured gap includes the effects of vibrations and of spin–orbit coupling, which usually narrow it, and an optical one is lower again by the exciton's binding. Where the gap is indirect, a value that isn't said to be direct or indirect may be the lowest direct gap."], "ground_state": {"method": "r²SCAN+rVV10", "program": "dft", "energy_above_hull_meV_per_atom": 0, "magnetic_order": "none"}, "notes_on_the_results": {"notes": ["Since the unshifted direct gap with the coupling is so narrow, none of the figures in these notes is given as a value.", "Every transition is moved up by 0.17 eV, which without the coupling would make the least direct gap 0.80 eV, as in HSE06. The coupling narrows r²SCAN's least direct gap by 0.50 eV, to 0.13 eV, which the shift makes 0.31 eV. It narrows r²SCAN's band gap by 0.50 eV, and the same change turns the 0.80 eV in HSE06 into 0.31 eV.", "Averaged over polarisations, absorption reaches 1 per μm (10⁴ cm⁻¹) at 0.33 eV, which is 0.02 eV above the band gap of 0.31 eV, and 10 per μm at 1.10 eV. At 589 nm (2.10 eV) it is 30 per μm.", "Up to 7 eV, the mean ε₂ has peaks of 5.0 at 0.7 eV and 29 at 3.2 eV.", "With the ions held, the mean permittivity is 19.76 in the static limit, for a long-wave index of 4.45. At 589 nm the refractive index is 4.08. That photon's energy lies above the direct gap, so the index there is the real part of a complex one, and can change fast with the wavelength. The index doesn't rise from 656 nm to 486, where it is 4.59 and 4.46, so it has no Abbe number.", "Sunlight (AM1.5G) offers 68.9 mA/cm² above the band gap of 0.31 eV, of which a film 500 nm thick on a mirror, with no reflection at its front, absorbs 66.9. With only the radiative loss of a perfect absorber with that gap, the film's efficiency would be 5.3%.", "Without the coupling, by the same functional and shift, absorption would reach 1 per μm at 0.98 eV, which is 0.18 eV above its band gap of 0.80 eV; at 589 nm the absorption would be 12 per μm and the index 4.57; the film's efficiency would be 22.7%.", "The shift exceeds the unshifted direct gap with the coupling, so the strength of the absorption near the edge is uncertain. With the coupling the unshifted direct gap is under 0.15 eV. In this sum one k-point at so narrow a gap stands for its whole cell of the mesh, or is missed, so the absorption near the edge and the permittivity can be out several times over."], "on_the_method": {"known_error": "Our tests don't cover a spectrum that fails its checks."}}, "run_times": {"this_property": ["r²SCAN single point, 2 runs (2 atoms): 1 s (9×9×9 k-mesh) and 2 s (6×6×6 k-mesh) on 4 vCPUs (Intel Xeon).", "r²SCAN single point with band energies, 2 runs (2 atoms, 432 k-points): 1 s (bands at 12 k-points) and 5 s (bands at 97 k-points) on 4 vCPUs (Intel Xeon).", "HSE06 single point with band energies (2 atoms, 7×7×7 k-mesh, bands at 1 k-point): 7 s on 16 vCPUs (Intel Xeon).", "r²SCAN+SOC single point with band energies (2 atoms, 7×7×7 k-mesh, with a search for the band edges): 17 s on 4 vCPUs (Intel Xeon).", "r²SCAN+SOC ground state and band symmetries (2 atoms, 6×6×6 k-mesh): 8 s on 16 vCPUs (Intel Xeon).", "r²SCAN+SOC single point with independent-particle optics (2 atoms, 9×9×9 k-mesh, 27×27×27 k-mesh for the optics, 22 empty bands): 40 s on 16 vCPUs (Intel Xeon).", "r²SCAN single point with independent-particle optics, 2 runs (2 atoms, 9×9×9 k-mesh, 11 empty bands): 6 s and 39 s (27×27×27 k-mesh for the optics) on 4 vCPUs (Intel Xeon).", "Together these used 19 vCPU-minutes."]}}